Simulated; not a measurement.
{"formula": "RaGa(BO3)F2", "space_group": "P6_3/m", "property": "spin–orbit splittings at the band edges", "method": {"name": "r²SCAN with spin–orbit coupling", "program": "dft", "known_error": "In our tests on 11 semiconductors with no atom heavier than tellurium, r²SCAN's split-off energies were typically 5% under the measured ones (in Carrier and Wei, arXiv:cond-mat/0403409), while its gaps are usually too narrow, and its spin splittings have had only one test against measurement (Sakano et al., arXiv:1205.3005)."}, "notes": ["The bands, and so the gap, were made self-consistent with spin–orbit coupling, with no atom moved.", "The crystal has an inversion, which with time reversal keeps every level twofold, so no band's spins are split.", "The remaining notes are on the crystal's structure and ground state.", "Nearly all the compounds of Ra from which the hull is built are copies of like elements' compounds, so a missing competing phase is likelier than usual.", "The gap in r²SCAN is typically 20 to 30% too narrow, by our tests."], "structure": {"cell": {"a": 4.947, "c": 9.881}, "sites": [["Ra", "2b", 0, 0, 0], ["Ga", "2c", "1/3", "2/3", 0.25], ["B", "2d", "2/3", "1/3", 0.25], ["O", "6h", 0.3815, 0.0637, 0.25], ["F", "4f", "1/3", "2/3", 0.0513]], "relaxed_in": "r²SCAN", "starting_structure": "a guess, made by putting other elements into another crystal's structure, with its cell estimated from like compounds, by learned potentials and a fit to DFT's volumes"}, "values": {"r²SCAN_gap_without_the_coupling_eV": 5.7, "r²SCAN_gap_with_the_coupling_eV": 5.69, "valence_top_at": "H", "conduction_bottom_at": "Γ", "valence_spin_splitting_meV": 0, "valence_spin_splitting_coefficient_α_eV_Å": 0, "conduction_spin_splitting_meV": 0, "conduction_spin_splitting_coefficient_α_eV_Å": 0}, "ground_state": {"method": "r²SCAN", "program": "dft", "energy_above_hull_meV_per_atom": 0, "magnetic_order": "none"}, "notes_on_the_results": {"notes": ["Without the coupling, neither edge is a threefold level that lies clear of the other bands, so no split-off energy is given."]}, "run_times": {"this_property": ["r²SCAN+SOC single point with band energies (16 atoms, 75 k-points, with a search for the band edges over many further k-points): 2.9 min on 16 vCPUs (Intel Xeon)."]}}